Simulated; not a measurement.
{"formula": "Ba2Pd4AlSn", "space_group": "P-3m1", "property": "orbital make-up of the electronic states", "method": {"name": "r²SCAN, with Löwdin's projections of the states", "program": "our DFT code", "known_error": "In our tests on 61 crystals, our DFT code and VASP agreed within 0.05 eV on a centre and 1 point on a share nine times in ten, but another choice of orbitals often changes a share by 10 to 60% of itself, and typically moves a centre by 0.1 eV, or by 0.3 for an early metal's d and 0.7 for a metal's p."}, "notes": ["Our DFT code projects the states on free atoms' orbitals, made orthogonal by Löwdin's method, and our own script averages over energy, so counts and shares are approximate.", "A shell's centre is the mean energy of the middle 80% of its filled states, over all its element's atoms, and its marks are the means around their 10% and 90% points. Its count includes its share of the bonds, so a formally empty shell has one too.", "Energies are from the Fermi level, and states are counted down to −12 eV, or −17 for Ba 5p, Al 3p, Sn 5s and Sn 5p. A shell may have gaps between its marks, so its centre is a mean and needn't be a level. Weight in a distant band can pull a mark far out, and the centre too.", "Densities of states are of both spins, and are converged to about 5%, except beside narrow peaks and in dips. Those at the Fermi level are averaged over about 0.1 eV, so beside a steep edge they take in its tail.", "The rest of the states lies in shells that aren't named, such as most elements' outer s, or in no orbital, as between the atoms. Most metals' empty p shells aren't projected on, so their neighbours' counts and shares take in part of that weight.", "The empty d shell of Ba is projected on for the shares, and not for the counts.", "The d shell of Ba is wide enough to take in part of the neighbours' states, so its weight at the Fermi level can be too high.", "These states are calculated without spin–orbit coupling, which would split Ba 5p and Sn 5p."], "values": {"filled_shells": {"Ba 5p": {"electrons_per_atom": 6.0, "centre_eV": -13.84, "lower_mark_eV": -14.0, "upper_mark_eV": -13.6}, "Pd 4d": {"electrons_per_atom": 9.5, "centre_eV": -3.01, "lower_mark_eV": -4.4, "upper_mark_eV": -1.8}, "Al 3p": {"electrons_per_atom": 2.3, "centre_eV": -2.51, "lower_mark_eV": -4.9, "upper_mark_eV": -0.3}, "Sn 5s": {"electrons_per_atom": 1.5, "centre_eV": -7.84, "lower_mark_eV": -8.9, "upper_mark_eV": -2.3}, "Sn 5p": {"electrons_per_atom": 3.1, "centre_eV": -2.84, "lower_mark_eV": -5.1, "upper_mark_eV": -0.3}}, "states_at_the_fermi_level_per_eV_per_atom": 0.54, "mean_states_per_eV_per_atom_in_ranges_from_the_fermi_level": {"−1.5 to 0 eV": 0.42, "−0.3 to 0 eV": 0.47, "0 to 0.3 eV": 0.51, "0 to 1.5 eV": 0.58}, "shares_at_the_fermi_level_percent": {"Pd 4d": 23, "Ba 5d": 22, "Sn 5p": 20, "Al 3p": 15, "Sn 5s": 1, "the rest": 19}, "states_at_the_fermi_level_per_eV_per_atom_of_its_element": {"Ba 5d": 0.48, "Pd 4d": 0.25, "Al 3p": 0.67, "Sn 5s": 0.042, "Sn 5p": 0.85}}, "structure": {"cell": {"a": 4.531, "c": 11.275}, "sites": [["Ba", "2d", "1/3", "2/3", 0.2471], ["Pd", "2d", "1/3", "2/3", 0.5466], ["Pd", "2d", "1/3", "2/3", 0.9603], ["Al", "1a", 0, 0, 0], ["Sn", "1b", 0, 0, 0.5]], "relaxed_in": "r²SCAN", "starting_structure": "a calculated one from the Open Quantum Materials Database"}, "ground_state": {"method": "r²SCAN", "program": "our DFT code", "energy_above_hull_meV_per_atom": 68, "magnetic_order": "none"}, "notes_on_the_results": {"notes": ["Within 1.5 eV of the Fermi level the density of states, per eV and atom and averaged over about 0.1 eV, is highest (0.90) at +1.40 eV. Within 1.5 eV of the Fermi level it is lowest (0.29) at −0.95 eV."]}, "run_times": {"this_property": ["Our DFT code, r²SCAN single point with density of states, 2 runs (8 atoms, 324 k-points, 1,734-point k-mesh for the density of states): 19 to 20 s each on 16 vCPUs (AMD EPYC).", "Of these, the runs added for the analysis of the shells (methods run: r²SCAN) used 5.1 vCPU-minutes.", "Of these, the runs added for the analysis of the Fermi level (methods run: r²SCAN) used 5.3 vCPU-minutes.", "A calculation may also rest on runs that weren't added for it."]}}